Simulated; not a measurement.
{"formula": "NiPtS4", "space_group": "C2/m", "property": "optical response and colour of a metal", "method": {"name": "r²SCAN+rVV10", "program": "dft", "known_error": "In our tests on 21 metals, its reflectance near 633 nm missed the measured one by 4 percentage points in the median, but by 19 to 28 in copper, TiN and AuAl₂, and in an earlier test by 38 in VN."}, "notes": ["The spectrum is that of independent particles, without local fields or spin–orbit coupling. The free electrons' damping isn't calculated, but taken as 0.1 eV. The transitions between bands are smeared by 0.1 eV, and their lifetimes, which would smooth peaks and dips, are left out.", "A reflectance is a flat surface's at normal incidence, and the colour is that of its mirror reflection in daylight. They and ε are means over polarisations. The film is free-standing and has that mean ε, and the sunlight is AM1.5G. The sphere is far smaller than the wavelength, and a value for a range is a mean over photon energy.", "Local fields would change ε most for light polarised perpendicular to its layers.", "The lowest plasmon is taken as the first energy at which ε₁ rises through zero with an ε₂ under 2, or under 5 if that zero is sharp. The strongest peak of energy loss can lie far higher. Over 8 eV ε₁ often grazes zero, so the plasmon can be many eV wide, and another zero could have counted. Its energy hasn't been tested against measurement."], "structure": {"cell": {"a": 11.635, "b": 3.466, "c": 5.966, "beta": 120.49}, "sites": [["Ni", "2a", 0, 0, 0], ["Pt", "2d", 0, 0.5, 0.5], ["S", "4i", 0.1206, 0, 0.4403], ["S", "4i", 0.3821, 0, 0.0372]], "relaxed_in": "r²SCAN+rVV10", "starting_structure": "a calculated one from the Alexandria database"}, "values": {"unscreened_plasma_energy_of_free_electrons_eV": 1.78, "least_unscreened_plasma_energy_over_polarisations_eV": 1.28, "polarisation_of_plasmon_and_onset": "in the direction in which the crystal conducts best", "lowest_plasmon_eV": 22.55, "interband_onset_eV": null, "reflectance_percent": {"450 nm": 48, "550 nm": 46, "633 nm": 48, "650 nm": 48}, "permittivity_at_633_nm": {"ε1": 7.9, "ε2": 20}, "interband_ε2": {"0.5 eV": 11, "0.75 eV": 14, "1 eV": 20, "1.25 eV": 18, "1.5 eV": 15, "2 eV": 19, "3 eV": 14, "5 eV": 5.2}, "colour_CIELAB": {"L*": 74, "a*": 1, "b*": -1, "C*": 1}, "sunlight_absorbed_by_an_opaque_piece_percent": 53, "daylight_through_a_10_nm_film_percent": 24, "width_of_hyperbolic_range_eV": 0.0, "absorption_of_a_small_sphere_in_water_um2_per_um3": {"400 to 700 nm": 13, "700 to 1350 nm": 4.1}, "mean_interband_ε2_from_800_to_2500_nm": 16}, "ground_state": {"method": "r²SCAN+rVV10", "program": "dft", "energy_above_hull_meV_per_atom": 78, "magnetic_order": "none"}, "notes_on_the_results": {"notes": ["The free electrons' plasma energy is 1.78 eV (2.0 along b, 2.0 at 3° from a and 1.3 nearly perpendicular to the ab plane). The plasmon is given for light polarised in the direction in which the crystal conducts best. That polarisation's ε₁ first rises through zero at 0.32 eV, but with an ε₂ of 24 that is too damped to count as a plasmon. The lowest zero that is sharp, or has little loss, is the plasmon at 22.55 eV.", "Up to 8 eV, the mean ε₂ of the transitions between bands has local peaks of 22 at 1.1 eV and 21 at 1.8 eV. For light polarised in the direction in which the crystal conducts best, the ε₂ of the transitions between bands is already over 1 at 0.3 eV, the lowest energy that is looked at, so no onset is given. A clear window, in which it stays under 1 just above the plasmon, is looked for only where the plasmon lies under 5 eV.", "At 633 nm, by axis, ε is 6.1 + 12i at 45° from a, 8.1 + 25i along b and 9.5 + 22i at 15° from c. Depending on the polarisation, the reflectance runs from 40 to 54%, a contrast of 14 points.", "The absorption of a small sphere of it in water has no strong, clear peak between 0.5 and 5 eV, but rises to 73 μm² per μm³ by 5 eV. The sphere's plasmon needs ε₁ near −3.5 and a small ε₂.", "From 2.67 eV to 5.71 eV, ε₁ is negative for one polarisation and positive for another, and that is the widest of several such stretches. But to count as hyperbolic it has to be larger in size than ε₂ in both, and no such range is 0.05 eV wide. Within that stretch it comes nearest at 4.20 eV, where ε is −3.7 + 5.9i at 4° from c and 3.2 + 5.3i nearly perpendicular to the bc plane."]}, "run_times": {"this_property": ["r²SCAN+rVV10 single point with independent-particle optics (6 atoms, 540 k-points, 42 empty bands): 21 min on 4 vCPUs (AMD EPYC)."]}}